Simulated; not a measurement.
{"formula": "NaLaBe2H8", "space_group": "P-3", "property": "electric field gradients and quadrupole couplings", "method": {"name": "r²SCAN", "program": "dft", "known_error": "In our tests on 74 crystals, 83 quadrupole couplings of various elements lay typically 10% from the measured ones, and within 25% four times in five, though small ones can be far off."}, "notes": ["The gradients are for atoms at rest. Vzz is the tensor's principal value of largest size. A coupling is the size of eQVzz/h, for the isotope's tabulated quadrupole moment Q (Stone, IAEA, INDC(NDS)-0833, 2021). A site's number counts its element's sites in the structure's order.", "Our tests had no ²H.", "The remaining notes are on the crystal's structure and ground state.", "The gap in r²SCAN is typically 20 to 30% too narrow, by our tests."], "values": {"sites": {"Na": {"Vzz_1e21_V_per_m2": -1.24, "asymmetry": 0.0, "Vzz_axis": "along c", "isotope": "23Na", "quadrupole_coupling_size_MHz": 3.11, "highest_NQR_line_MHz": 1.56}, "La": {"Vzz_1e21_V_per_m2": -8.82, "asymmetry": 0.0, "isotope": "139La", "quadrupole_coupling_size_MHz": 43.9, "highest_NQR_line_MHz": 9.41}, "Be": {"Vzz_1e21_V_per_m2": 0.42, "asymmetry": 0.0, "isotope": "9Be", "quadrupole_coupling_size_MHz": 0.542, "highest_NQR_line_MHz": 0.271}, "H1": {"Vzz_1e21_V_per_m2": 0.53, "asymmetry": 0.0, "isotope": "2H", "quadrupole_coupling_size_MHz": 0.036, "highest_NQR_line_MHz": 0.027}, "H2": {"Vzz_1e21_V_per_m2": 0.92, "asymmetry": 0.38, "isotope": "2H", "quadrupole_coupling_size_MHz": 0.063, "highest_NQR_line_MHz": 0.054}}}, "structure": {"cell": {"a": 4.569, "c": 7.316}, "sites": [["Na", "1a", 0, 0, 0], ["La", "1b", 0, 0, 0.5], ["Be", "2d", "1/3", "2/3", 0.2793], ["H", "2d", "1/3", "2/3", 0.4818], ["H", "6g", 0.0704, 0.3404, 0.2341]], "relaxed_in": "r²SCAN", "starting_structure": "a calculated one from the Alexandria database"}, "ground_state": {"method": "r²SCAN", "program": "dft", "energy_above_hull_meV_per_atom": 1, "magnetic_order": "none"}, "run_times": {"this_property": ["r²SCAN single point with electric field gradients (12 atoms, 320 k-points): 6 s on 4 vCPUs (Intel Xeon)."]}}